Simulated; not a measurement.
{"formula": "Rb2S2", "space_group": "P-62m", "property": "point defect", "of": {"defect": "P on S's site", "site": ["S", "4h", "1/3", "2/3", 0.1786]}, "method": {"name": "HSE06 supercell at one k-point, with the atoms held where r²SCAN+rVV10 left them after a search in PBEsol, and corrected for its size", "program": "VASP 6.6.1, with our DFT code for the band gap and the permittivities, and pydefect 0.10.1 for the correction"}, "notes": ["Charges from +1 to −1 were calculated, in a supercell of 48 atoms whose images lie 10.7 Å apart. There, at one mean-value k-point, away from Γ, VASP relaxed 13 defect structures with PBEsol, and then, with r²SCAN+rVV10, the best at each charge that the defect held. A relaxation stops, often at its first step in the second functional, once it is predicted to gain under 4 meV more in the first or 8 meV in the second, and that gain is counted. One that runs out of steps may have up to 50 meV left. The size correction (after Kumagai and Oba) uses a static permittivity of 4.7 to 6.4 by axis. Of two sites it is on the one that is lowest at a charge of −1, by 0.02 eV in PBEsol. Its other charges were started only there, and on another site its levels may differ.", "Each charge's spin was chosen at a k-point that splits degenerate levels, and in PBEsol unless another came close there, so a higher one may be the true one. Only the nearest neighbours are listed, so longer bonds may be left out.", "The remaining notes are on the crystal's structure and ground state.", "The gap in r²SCAN+rVV10 is typically 20 to 30% too narrow, by our tests."], "caution": "Some of these results are doubtful; see the notes after them.", "values": {"host_band_gap_eV": 2.67, "stable_charges": [1, 0, -1], "transition_levels": [{"charges": "+1/0", "above_valence_band_eV": 0.17, "below_conduction_band_eV": 2.51}, {"charges": "0/-1", "above_valence_band_eV": 1.88, "below_conduction_band_eV": 0.8}]}, "structure": {"cell": {"a": 8.855, "c": 5.981}, "sites": [["Rb", "3f", 0.3054, 0, 0], ["Rb", "3g", 0.6408, 0, 0.5], ["S", "2e", 0, 0, 0.3228], ["S", "4h", "1/3", "2/3", 0.1786]], "relaxed_in": "r²SCAN+rVV10", "starting_structure": "a calculated one from the Materials Project"}, "ground_state": {"method": "r²SCAN+rVV10", "program": "our DFT code", "energy_above_hull_meV_per_atom": 0, "magnetic_order": "none"}, "notes_on_the_results": {"notes": ["VASP then ran HSE06 on three of the defect's structures and on the perfect cell, with the atoms held. Those are the states that were stable in r²SCAN or might become so, and the hybrid hasn't tested any other charge. The valence-band top is the perfect cell's highest level, moved by r²SCAN's step from its k-point to the true top, and the gap of 2.7 eV is HSE06's by our DFT code.", "As the Fermi level rises through the gap, the defect's charge goes from +1 to 0, then −1. (+1/0) lies 0.17 eV above the valence-band top and 2.51 eV below the conduction-band bottom. (0/−1) lies 1.88 eV above the valence-band top and 0.80 eV below the conduction-band bottom.", "Counting from the valence-band top, the study from r²SCAN+rVV10's energies, in the same gap, has (+1/0) at 0.10 eV; (0/−1) at 1.81 eV.", "At a charge of −1, it has 2 S at 2.15 Å, where S had 1 S at 2.14 Å, and lies 1.1 Å off the site, and one S atom has moved 2.8 Å towards the defect's site. At a charge of 0, with one unpaired electron and 57% of the atoms' spin on one P, it has 2 S at 2.06 Å, where S had 1 S at 2.14 Å, and lies 1.0 Å off the site, and one S atom has moved 2.9 Å towards the defect's site. At a charge of +1, with two unpaired electrons and 89% of the atoms' spin on one P and one S, it has 1 S at 2.02 Å, where S had 1 S at 2.14 Å.", "In r²SCAN another spin lay about as low at a charge of +1. The hybrid wasn't run with that spin, so such a charge may be more stable than it seems here.", "In the study in r²SCAN, the last hole at a charge of +1 is bound hardly more deeply, if at all, than one that traps itself in the perfect crystal, which gains 0.39 eV with its self-interaction avoided. So it may belong or pass to the host, and that charge may not be stable. HSE06 often makes so wide a gap too narrow, by a few tenths of an eV or, in the widest, by over 2 eV, so levels may lie further from one edge or both than is given, and one just inside the true gap may be missed.", "Another form of this crystal is 1 meV per atom lower, so this one may be unstable to a distortion that this supercell can't hold."], "on_the_method": {"known_error": "Only two deep acceptors' levels were checked, which were 0.06 and 0.13 eV deeper than measured."}}, "run_times": {"this_property": ["Our DFT code, r²SCAN single point, 2 runs (12 atoms): 10 s (36 k-points) and 16 s (175 k-points) on 4 vCPUs (AMD EPYC).", "Our DFT code, r²SCAN single point with band energies (12 atoms, 36 k-points, bands at 45 k-points): 9 s on 16 vCPUs (AMD EPYC).", "Our DFT code, r²SCAN single point with band energies, 2 runs (12 atoms, 36 k-points): 13 s (bands at 13 k-points) and 15 s (bands at 11 k-points) on 4 vCPUs (AMD EPYC).", "Our DFT code, HSE06 single point (12 atoms, 36 k-points): 38 s on 16 vCPUs (AMD EPYC).", "Our DFT code, r²SCAN single point with band energies (12 atoms, 80 k-points, bands at 4 k-points): 12 s on 4 vCPUs (AMD EPYC).", "Our DFT code, r²SCAN DFPT Γ-point phonons, permittivity and Born charges with their ground state (12 atoms, 45 k-points, further k-points of its own for the field's response): 40 s on 16 vCPUs (AMD EPYC).", "pydefect, finite-size charge corrections, 15 runs: 2 to 3 s each on 4 vCPUs, summing to 39 s.", "Its runs, timed or not, include those on the perfect crystal, and the semilocal search for the defect's structures."]}}